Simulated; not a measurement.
{"formula": "ScZr5P6", "space_group": "C2/m", "property": "Bader charges", "method": {"name": "r²SCAN, with Bader's analysis of the density", "program": "our DFT code", "known_error": "In our tests on over 100 crystals, our DFT code's and VASP's mean charges of an element differed by 0.01 e in the median, and by about 0.3 e at most, in perchlorates, where our DFT code's match a calculation with all the electrons."}, "notes": ["A Bader charge is not an oxidation state: in a salt it's usually smaller, and in an alloy it also counts how the atoms share the space.", "Our own script averages the atoms' charges, and gives any maximum of the density on a bond between two like atoms of a non-metal or metalloid to those atoms.", "Electrons between the atoms, as in an electride, count as an atom's unless the density has a maximum there."], "values": {"mean_charges_e": {"Sc": 1.65, "Zr": 1.77, "P": -1.75}, "mean_basin_volumes_Å3": {"Sc": 10.4, "Zr": 13.6, "P": 24.0}}, "structure": {"cell": {"a": 6.481, "b": 11.227, "c": 6.48, "beta": 109.46}, "sites": [["Sc", "2a", 0, 0, 0], ["Zr", "2d", 0, 0.5, 0.5], ["Zr", "4g", 0, 0.3333, 0], ["Zr", "4h", 0, 0.1657, 0.5], ["P", "4i", 0.249, 0, 0.7522], ["P", "8j", 0.2492, 0.1659, 0.2499]], "relaxed_in": "r²SCAN", "starting_structure": "a calculated one from the Alexandria database"}, "ground_state": {"method": "r²SCAN", "program": "our DFT code", "energy_above_hull_meV_per_atom": 28, "magnetic_order": "none"}, "run_times": {"this_property": ["Our DFT code, r²SCAN single point with Bader charges (12 atoms, 8×8×8 k-mesh): 17 s on 16 vCPUs (AMD EPYC)."]}}